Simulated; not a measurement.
{"title": "Diffusion of Fe through RhAl, by Rh vacancies", "series": ["Fe in intermetallic compounds, on a host atom's site", "Guests in RhAl, on the Rh site"], "method": "Plane-wave PAW DFT in our DFT code, in a neutral periodic cell of the ideal crystal, of fixed size, at 0 K, with no zero-point energy or spin–orbit coupling. The learned potential PET-OMat-S 1.0 proposed starting structures, and gives none of the values. r²SCAN relaxed them with quicker settings: a 2×2×2 k-mesh, a smearing of 0.2 eV, coarser grids, larger cores for a host's late metals, and plane waves that fade out around 390 eV. r²SCAN's energies are single points at those structures, on a 8×8×8 mesh (interpolated from a coarser one) with that cutoff at 510 eV and a search for lower electronic and magnetic states, and are extrapolated from a smearing of 0.1 eV to none. PBEsol, RPBE and optB86b-vdW gave single points on the coarse mesh, with spin only where r²SCAN has moments and with those structures stretched to each one's own lattice, and take r²SCAN's correction for the mesh.", "search": "The potential found 6 forms and tried 37 paths between them. r²SCAN then made 7 relaxations, screened the saddles that could matter by single points, and made 4 climbing-image elastic bands, from bent starts. No saddle's vibrations were calculated. The search allows one vacancy, within 5.4 Å of the guest, and at most one host atom on a wrong site, so it leaves out clusters of vacancies. This is diffusion through the perfect lattice, while in a real film grain boundaries are often much faster.", "definitions": "The migration barrier is the highest saddle of the lowest path found on which the guest can travel without end, over the defect's lowest form. The pair has to travel as a whole, so the vacancy must also get round the guest, or leave it and come back. A binding energy is positive where the two attract. The activation energies are the highest saddle over the lone guest on its site, with and without the cost of making the vacancy, and hold at low temperature while few guests are paired. But where a vacancy costs less than the binding energy, most guests on these sites are paired in equilibrium, so the one with equilibrium vacancies counts from the pair, and equals the migration barrier. Clusters aren't allowed for. A guest that prefers another sort of site has to pay that difference too. A removed host atom goes to a reservoir at either of two limits. Each is where the host meets that pure element (face-centred cubic Rh; face-centred cubic Al) or, if that comes first, where the other element's vacancies cost nothing. Each method has its own limits, which are named as in r²SCAN. These are outer bounds, which ignore antisites, the host's other compounds and any that the guest would form. A relaxation volume is by how much the defect would swell a free crystal, and directions are on the conventional cell's three axes.", "known_errors": "Against measurements, the main method's activation energies with equilibrium vacancies, taken at a pure element's chemical potential or midway between the two and not at these records' narrower limits, were 51% off on average (2.25 eV, and at worst 101% too high, for Mo in MoSi₂) for 10 cases in TiC, ZrC, NbC, NiAl, MoSi₂, TiSi₂, CoSi₂ and TiN, and 9 were too high. That misses our mark for the values. The other functionals erred alike. The cell's size and the search's limits explain a part. The rest, which wasn't tested, is probably that real samples are off stoichiometry, and diffuse by clusters of defects or along boundaries. So diffusion in a real film may be many decades faster. The barrier wasn't checked apart from the other terms. In tests, a final mesh 1.6 times as dense moved 9 barriers by 0.01 eV on average (0.4% of their size, and 0.03 eV at most), and 21 vacancies' formation energies by 0.03 eV on average (1.4% of their size, and 0.13 eV at most). Cells of twice the size moved 14 barriers by 0.09 eV on average (3.0% of their size, and 0.39 eV at most), and 12 vacancies' formation energies by 0.07 eV on average (2.3% of their size, and 0.29 eV at most). VASP in our DFT code's place moved 7 barriers by 0.01 eV on average (0.3% of their size, and 0.02 eV at most), and 4 vacancies' formation energies by 0.01 eV on average (0.3% of their size, and 0.02 eV at most). The search can miss a lower path or form. Of 53 routes that a test searched again, twice as hard and with other potentials, 4 ended with a saddle or a resting form over 0.1 eV lower, and 2 with one that much higher, by up to 23% of the barrier. Binding energies are less sure in proportion. The denser mesh moved 7 of them by 0.03 eV on average (9% of their size, and 0.06 eV at most), and the larger cells moved 10 by 0.04 eV (10%, and 0.14 eV at most).", "doubts": ["Some of these results are doubtful; see the notes after them."], "host": {"name": "RhAl", "structure": "CsCl type", "space_group": "Pm-3m (221)", "r²SCAN lattice constants, Å": [2.979, 2.979, 2.979], "r²SCAN bulk modulus, GPa": 213, "supercell": "108 sites, at least 12.64 Å from their images", "formation energy, eV per atom": {"r²SCAN": -1.16, "PBEsol": -1.09, "RPBE": -1.06, "optB86b-vdW": -1.07}, "r²SCAN mean Bader charges, e": {"Rh": -2.15, "Al": 2.15}, "r²SCAN chemical potentials, in eV from the pure elements'": {"Rh-rich (where Al vacancies cost nothing)": {"Rh": -0.2, "Al": -2.13}, "Al-rich (where Rh vacancies cost nothing)": {"Rh": -1.99, "Al": -0.34}}}, "values": {"migration barrier, eV": {"r²SCAN": 3.44, "PBEsol": 3.91, "RPBE": 3.43, "optB86b-vdW": 3.79}, "vacancy's formation energy, eV": {"against pure Rh": {"r²SCAN": 1.99, "PBEsol": 1.94, "RPBE": 1.82, "optB86b-vdW": 1.85}, "Rh-rich (where Al vacancies cost nothing)": {"r²SCAN": 1.78, "PBEsol": 1.94, "RPBE": 1.59, "optB86b-vdW": 1.73}, "Al-rich (where Rh vacancies cost nothing)": {"r²SCAN": 0.0, "PBEsol": 0.0, "RPBE": 0.0, "optB86b-vdW": 0.0}}, "activation energy with equilibrium vacancies, eV": {"Rh-rich (where Al vacancies cost nothing)": {"r²SCAN": 5.29, "PBEsol": 5.92, "RPBE": 5.08, "optB86b-vdW": 5.59}, "Al-rich (where Rh vacancies cost nothing)": {"r²SCAN": 3.51, "PBEsol": 3.99, "RPBE": 3.5, "optB86b-vdW": 3.86}}, "binding energy of the lowest pair, eV": {"r²SCAN": -0.06, "PBEsol": -0.08, "RPBE": -0.07, "optB86b-vdW": -0.08}, "activation energy at a fixed concentration of vacancies, eV": {"r²SCAN": 3.51, "PBEsol": 3.99, "RPBE": 3.5, "optB86b-vdW": 3.86}, "r²SCAN binding energy of a pair 5.16 Å apart, eV": -0.11, "the path's highest hop that moves the guest": {"in which": "the guest moves 2.45 Å and an atom of Al moves 2.4 Å", "its top over the lowest pair, eV": {"r²SCAN": 3.17, "PBEsol": 3.75, "RPBE": 3.24, "optB86b-vdW": 3.62}}, "directions": "That barrier is for travel in all three dimensions.", "agreement": "r²SCAN, PBEsol, RPBE and optB86b-vdW put the migration barrier from 3.43 to 3.91 eV, a spread of 14% of r²SCAN's value."}, "rates": {"about": "Each is log₁₀ of a rate in s⁻¹, as ν exp(−E/kT) with that functional's energy. ν is 4.1 THz, the frequency in a sine-shaped well of the limiting hop's r²SCAN height, length and mass. That leaves out the entropy and the number of equivalent hops, which can add two or more decades, and an error of 0.1 eV is 0.75 decades at 400 °C.", "one pair's passages over the highest saddle": {"100 °C": {"r²SCAN": -33.9, "PBEsol": -40.2, "RPBE": -33.7, "optB86b-vdW": -38.5}, "400 °C": {"r²SCAN": -13.1, "PBEsol": -16.6, "RPBE": -13.1, "optB86b-vdW": -15.7}, "800 °C": {"r²SCAN": -3.5, "PBEsol": -5.7, "RPBE": -3.5, "optB86b-vdW": -5.2}}}, "the lowest form, in r²SCAN": {"form": "The guest is on a site of Rh, 0.02 Å from its centre. Empty site: Rh (4.2 Å from the guest).", "guest's nearest atoms' distances, Å": {"Al": [2.52, 2.52, 2.52, 2.52, 2.53, 2.53, 2.55, 2.55], "Rh": [2.98, 2.98, 2.98, 2.98, 3.0, 3.0]}, "guest's Bader charge, e": -1.4, "guest's Bader volume, Å³": 17.0, "guest's moment, μB": 0.87, "relaxation volume, Å³": -7.1, "atoms around the guest (x y z from it, Å)": "Al -1.46 1.45 1.45; Al 1.45 1.45 -1.46; Al -1.46 -1.46 1.45; Al 1.45 -1.46 -1.46; Al -1.47 1.45 -1.47; Al -1.47 -1.46 -1.47; Al 1.50 1.41 1.50; Al 1.50 -1.41 1.50; Rh -0.05 0.00 2.98; Rh 0.00 2.98 -0.01; Rh 2.98 0.00 -0.04; Rh 0.00 -2.98 -0.01; Rh -3.00 0.00 -0.01; Rh -0.01 0.00 -3.00"}, "the highest saddle, in r²SCAN": {"on a hop in which": "an atom of Al moves 2.33 Å and an atom of Al moves 2.33 Å", "guest's nearest atoms' distances, Å": {"Al": [2.46, 2.46, 2.91, 2.92, 2.92, 2.92, 2.92], "Rh": [2.57, 2.57, 2.58, 2.58, 2.67, 2.67]}, "guest's Bader charge, e": 0.09, "guest's Bader volume, Å³": 12.2, "guest's moment, μB": 2.96, "relaxation volume, Å³": 0.8, "atoms around the guest (x y z from it, Å)": "Al -0.94 -2.06 -0.94; Al 0.94 -2.07 0.95; Rh -1.51 1.44 1.50; Rh 1.51 1.44 -1.50; Rh 1.50 1.47 1.50; Rh -1.50 1.47 -1.50; Rh 1.52 -1.59 -1.51; Rh -1.52 -1.60 1.51; Al 0.00 2.91 0.00; Al 0.03 -0.10 2.92; Al 2.92 -0.10 0.04; Al -0.04 -0.10 -2.92; Al -2.92 -0.10 -0.04"}, "path": {"about": "Energies here are r²SCAN's with the quicker settings, over form A, which is the lowest with the final ones. These hops can be repeated without end, and each round advances the guest by 2.11 Å along [0 1 1] on average.", "forms": {"A": {"energy, eV": 0.0, "form": "The guest is on a site of Rh, 0.02 Å from its centre. Empty site: Rh (4.2 Å from the guest)."}, "B": {"energy, eV": 0.04, "form": "The guest is on a site of Rh, 0.0 Å from its centre. Empty site: Rh (5.2 Å from the guest)."}, "C": {"energy, eV": 2.36, "form": "The guest is on a site of Al, 0.11 Å from its centre. Empty or shared site: Rh (2.5 Å from the guest). An atom of Al (2.5 Å from the guest) stands on a site of Rh."}}, "hops": [{"from": "A", "to": "B", "in which": "an atom of Rh moves 3.05 Å", "top, eV": 3.35}, {"from": "B", "to": "A", "in which": "an atom of Rh moves 3.05 Å", "top, eV": 3.35}, {"from": "A", "to": "C", "in which": "the guest moves 2.45 Å and an atom of Al moves 2.4 Å", "top, eV": 3.14}, {"from": "C", "to": "C", "in which": "an atom of Al moves 2.33 Å and an atom of Al moves 2.33 Å", "top, eV": 3.39}, {"from": "C", "to": "A", "in which": "the guest moves 2.45 Å and an atom of Al moves 2.4 Å", "top, eV": 3.14}]}, "notes_on_the_results": {"doubts": ["A host atom's hop limits the path, and atoms can take wrong sites well under its top. Cycles with two host atoms on wrong sites weren't tried, so the barrier is an upper bound."]}, "run_times": ["r²SCAN relaxation of the perfect supercell, in our DFT code (108 atoms): 87 s on 16 vCPUs (AMD EPYC).", "r²SCAN single points at the full cutoff, on the fine mesh with a search for lower electronic states, and on the coarse mesh, in our DFT code, 8 runs (107 to 108 atoms): 34 to 57 s each on one H100.", "single points in PBEsol, RPBE, optB86b-vdW, in our DFT code, 4 runs (107 to 108 atoms): 10 to 103 s each on one H100.", "relaxations of a reference crystal or molecule in each functional, in our DFT code, 8 runs (1 to 2 atoms): 6 to 23 s each on 8 vCPUs (AMD EPYC, Intel Xeon).", "a search for forms and paths with the learned potential PET-OMat-S 1.0, which only proposes structures (107 atoms): 508 s on 8 vCPUs (AMD EPYC).", "a stretch of the search for the lowest path, which is many r²SCAN relaxations and elastic bands, in our DFT code (107 atoms): 153 s on one H100.", "a search for single sites' forms with the learned potential PET-OMat-S 1.0, which only proposes structures, 2 runs (107 to 108 atoms): 56 to 233 s each on 4 vCPUs (AMD EPYC).", "r²SCAN relaxations of one site, in our DFT code, 2 runs (107 to 108 atoms): 32 to 258 s each on 8 vCPUs (AMD EPYC, Intel Xeon Platinum 8488C)."]}